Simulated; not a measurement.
{"formula": "Ti3Ni2Al3", "space_group": "P-62m", "property": "plasma frequency and Fermi velocity", "method": {"name": "r²SCAN", "program": "The DFT code and BoltzTraP2 26.3.1", "known_error": "In our tests on 28 metals, its plasma frequencies missed the measured ones by 13% in the median and were mostly too high, most of all in the magnets Fe and FeSn, at 1.7 and 2.6 times the measured."}, "notes": ["BoltzTraP2 interpolated the bands from 168 irreducible k-points. The sums over the Fermi surface are at 300 K, without spin–orbit coupling. The plasma frequency is Drude's, unscreened. All electrons are taken to have one mean free path λ, which isn't calculated. Correlations that make electrons heavier are left out."], "values": {"plasma_frequency_eV": 2.9, "rms_fermi_velocity_1e5_m_per_s": 2.49, "resistivity_times_mean_free_path_1e-16_ohm_m2": 16.7, "lowest_plasma_frequency_eV": 2.21, "highest_plasma_frequency_eV": 3.94, "resistivity_times_mean_free_path_along_best_axis_1e-16_ohm_m2": 10.7, "resistivity_times_mean_free_path_along_worst_axis_1e-16_ohm_m2": 23.1}, "structure": {"cell": {"a": 6.713, "c": 3.016}, "sites": [["Ti", "3f", 0.4151, 0, 0], ["Ni", "2d", "1/3", "2/3", 0.5], ["Al", "3g", 0.7645, 0, 0.5]], "relaxed_in": "r²SCAN", "starting_structure": "a calculated one from the Alexandria database"}, "ground_state": {"method": "r²SCAN", "program": "dft", "energy_above_hull_meV_per_atom": 59, "magnetic_order": "none"}, "notes_on_the_results": {"notes": ["The plasma frequency is 2.21 eV in the ab plane and 3.94 along c, with a root mean square of 2.90. On their own k-mesh, these sums have 0.76 states per eV and atom at the Fermi level.", "The resistivity times λ is 23.1 × 10⁻¹⁶ Ω m² in the ab plane and 10.7 along c, with a harmonic mean of 16.7."]}, "run_times": {"this_property": ["r²SCAN single point with band energies, 2 runs (8 atoms, 468 k-points): 14 s (bands at 64 k-points) and 29 s (bands at 168 k-points) on 4 vCPUs (AMD EPYC).", "r²SCAN single point with band energies (8 atoms, 468 k-points, bands at 320 k-points): 13 s on 16 vCPUs (AMD EPYC).", "BoltzTraP2, band interpolation and Boltzmann transport, 2 runs (8 atoms, 7 bands): 4 s (64 irreducible k-points) and 4 s (168 irreducible k-points) on 4 vCPUs (AMD EPYC).", "Together these used 6.9 vCPU-minutes."]}}